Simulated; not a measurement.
{"formula": "HfTi2Ta", "space_group": "P4/mmm", "property": "electric field gradients and quadrupole couplings", "method": {"name": "r²SCAN", "program": "dft", "known_error": "In our tests on 74 crystals, none a known magnet or with a U, 83 quadrupole couplings lay typically 10% from the measured ones, but small ones can be far off, and in four salts with nearly degenerate d orbitals Fe's Mössbauer splittings were mostly 1.6 to 3 times too large."}, "notes": ["The gradients are for atoms at rest. Vzz is the tensor's principal value of largest size. A coupling is the size of eQVzz/h, for the isotope's tabulated quadrupole moment Q (Stone, IAEA, INDC(NDS)-0833, 2021).", "Spin–orbit coupling is left out, which can move the gradients at and beside Hf and Ta. In our tests it moved some heavy elements' by next to nothing, and Bi's in Bi₂Se₃ by over half.", "The gradients are those of the magnetic state, whose order, uneven filling of the orbitals or slight distortion can give a site a gradient or an asymmetry that the structure's symmetry forbids. Where it makes a site's atoms differ, the largest is given. An NQR line leaves out the hyperfine field of that order, which would split it.", "The remaining notes are on the crystal's structure and ground state.", "r²SCAN can give a metal moments that are too large, or that the real one lacks, and can choose the wrong order."], "caution": "Some of these results are doubtful; see the notes after them.", "structure": {"cell": {"a": 3.368, "c": 6.691}, "sites": [["Hf", "1a", 0, 0, 0], ["Ti", "2h", 0.5, 0.5, 0.2746], ["Ta", "1b", 0, 0, 0.5]], "relaxed_in": "r²SCAN", "starting_structure": "a calculated one from the Alexandria database"}, "values": {"sites": {"Hf": {"Vzz_1e21_V_per_m2": -9.37, "asymmetry": 0.0, "isotope": "177Hf", "quadrupole_coupling_size_MHz": 763, "highest_NQR_line_MHz": 164}, "Ti": {"Vzz_1e21_V_per_m2": 0.7, "asymmetry": 0.0, "Vzz_axis": "along c (towards a neighbouring Ti)", "isotope": "49Ti", "quadrupole_coupling_size_MHz": 4.18, "highest_NQR_line_MHz": 0.895}, "Ta": {"Vzz_1e21_V_per_m2": 12.1, "asymmetry": 0.0, "isotope": "181Ta", "quadrupole_coupling_size_MHz": 924, "highest_NQR_line_MHz": 198}}}, "ground_state": {"method": "r²SCAN", "program": "dft", "energy_above_hull_meV_per_atom": 69, "magnetic_order": "antiferromagnetic"}, "notes_on_the_results": {"notes": ["At Hf and Ta, a coarser mesh of k-points may change the gradient by up to a quarter, or by 0.04 × 10²¹ V/m² where it is small."]}, "run_times": {"this_property": ["r²SCAN single point with electric field gradients, 2 runs (8 atoms, spin-polarised): 31 s (1,210 k-points) and 49 s (2,592 k-points) on 16 vCPUs (Intel Xeon)."]}}